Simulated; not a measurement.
{"formula": "CaRu2P2", "space_group": "I4/mmm", "property": "phonon-limited electrical resistivity", "method": {"name": "Harmonic phonons and their coupling to the electrons by linear response in r²SCAN, without spin–orbit coupling, and then the Boltzmann equation, whose result our own script scales to the converged plasma energy", "program": "dft", "known_error": "In our tests it gave 0.35 to 1.6 times the measured resistivities of 37 compounds, and typically 0.85 times."}, "notes": ["The mesh of phonons stands for a supercell 11 Å wide. The electrons' smearing of 0.4 eV, with which the phonons were calculated, can hide a weak charge-density wave. For the sums over the Fermi surface, the phonons and their coupling were interpolated onto a much denser mesh.", "The resistivity that is given without an axis is the inverse of the conductivity's mean over directions, the mean free path is a mean too, and the plasma energy a root mean square.", "In our tests on 20 superconductors, λ in r²SCAN was typically 1.5 times the value inferred from experiment."], "caution": "Some of these results are doubtful; see the notes after them.", "structure": {"cell": {"a": 4.046, "c": 9.884}, "sites": [["Ca", "2a", 0, 0, 0], ["Ru", "4d", 0, 0.5, 0.25], ["P", "4e", 0, 0, 0.365]], "relaxed_in": "r²SCAN", "starting_structure": "a calculated one from the Materials Project"}, "values": {"resistivity_300K_microohm_cm": 20, "resistivity_by_axis_300K_microohm_cm": {"a": 22, "c": 16}, "resistivity_rise_300K_percent_per_K": 0.38, "resistivity_77K_microohm_cm": 2.8, "resistivity_of_8nm_wire_along_best_of_three_axes_300K_microohm_cm": 33, "current_weighted_mean_free_path_300K_nm": 10, "drude_lifetime_300K_fs": 14, "electronic_thermal_conductivity_by_wiedemann_franz_300K_W_per_m_K": 38, "plasma_energy_eV": 4.2, "plasma_energy_by_axis_eV": {"a": 3.9, "c": 4.8}, "root_mean_square_fermi_speed_1e6_m_per_s": 0.66, "states_of_both_spins_at_fermi_level_per_eV_per_atom": 0.25, "electron_phonon_coupling_lambda": 0.29, "transport_electron_phonon_coupling": 0.32, "phonon_energy_below_which_half_of_the_transport_coupling_lies_meV": 18, "phonon_energy_below_which_half_of_the_resistivity_at_77K_lies_meV": 12}, "ground_state": {"method": "r²SCAN", "program": "dft", "energy_above_hull_meV_per_atom": 0, "magnetic_order": "none"}, "notes_on_the_results": {"notes": ["In μΩ cm, the resistivity is 1207 times the transport coupling, λ_tr, over the square of the plasma energy in eV, times 0.93 for how fully 300 K excites the phonons, and times 0.97 for the rest: the current favours the states that scatter least, and the bands change within kT of the Fermi level. The rise with temperature and the value at 77 K are by Ziman's formula, which at 77 K lay 10 to 80% above the full Boltzmann equation in our tests.", "The wire is a square one along c, the best of three directions at right angles, whose walls scatter every electron diffusely. Wires in other directions may differ: in our two tests on cubic metals, they gave up to 7% more in NiAl, and about twice as much in ReO₃.", "The mean free path isn't scaled to the converged plasma energy, and its convergence with the mesh for the Fermi surface wasn't checked. With an eighth of the points on the mesh for the Fermi surface, the resistivity comes out within 1%, and the wire's differs by 1%. The full mesh's density of states is within 3% of the converged one. The phonons' own mesh wasn't refined. At q = (0.5, 0, 0.5) in the reciprocal axes of the cell that is given, where a distortion would double the primitive cell, the phonons are merely interpolated, so an instability there could be missed."]}, "run_times": {"this_property": ["r²SCAN single point, 2 runs (5 atoms): 3 s (128 k-points) and 4 s (1,125 k-points) on 4 vCPUs (AMD EPYC).", "r²SCAN relaxation (5 atoms, 512 k-points, 2 steps): 4 s on 4 vCPUs (AMD EPYC).", "r²SCAN DFPT electron–phonon coupling with its ground state, Boltzmann resistivity and Eliashberg equations (5 atoms, 432 k-points, 16-point q-mesh, 8,192-point fine k- and q-mesh): 40 min on 16 vCPUs (Intel Xeon).", "Together these used 11 vCPU-hours."]}}